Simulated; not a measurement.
{"formula": "Sr8In2Si", "space_group": "Immm", "property": "orbital make-up of the electronic states", "method": {"name": "r²SCAN, with Löwdin's projections of the states", "program": "our DFT code", "known_error": "In our tests on 61 crystals, our DFT code and VASP agreed within 0.05 eV on a centre and 1 point on a share nine times in ten, but another choice of orbitals often changes a share by 10 to 60% of itself, and typically moves a centre by 0.1 eV, or by 0.3 for an early metal's d and 0.7 for a metal's p."}, "notes": ["Our DFT code projects the states on free atoms' orbitals, made orthogonal by Löwdin's method, and our own script averages over energy, so counts and shares are approximate.", "A shell's centre is the mean energy of the middle 80% of its filled states, over all its element's atoms, and its marks are the means around their 10% and 90% points. Its count includes its share of the bonds, so a formally empty shell has one too.", "Energies are from the Fermi level, and states are counted down to −17 eV. A shell may have gaps between its marks, so its centre is a mean and needn't be a level. Weight in a distant band can pull a mark far out, and the centre too.", "Densities of states are of both spins, and are converged to about 5%, except beside narrow peaks and in dips. Those at the Fermi level are averaged over about 0.1 eV, so beside a steep edge they take in its tail.", "The rest of the states lies in shells that aren't named, such as most elements' outer s, or in no orbital, as between the atoms. Most metals' empty p shells aren't projected on, so their neighbours' counts and shares take in part of that weight.", "The empty d shell of Sr is projected on for the shares, and not for the counts.", "The d shell of Sr is wide enough to take in part of the neighbours' states, so its weight at the Fermi level can be too high.", "These states are calculated without spin–orbit coupling, which would split In 5p."], "caution": "The crystal's structure or ground state is in some doubt; see the notes after the results.", "values": {"filled_shells": {"In 5s": {"electrons_per_atom": 1.6, "centre_eV": -5.05, "lower_mark_eV": -5.4, "upper_mark_eV": -3.5}, "In 5p": {"electrons_per_atom": 3.8, "centre_eV": -0.95, "lower_mark_eV": -2.1, "upper_mark_eV": -0.4}, "Si 3p": {"electrons_per_atom": 4.2, "centre_eV": -1.7, "lower_mark_eV": -2.5, "upper_mark_eV": -0.8}}, "states_at_the_fermi_level_per_eV_per_atom": 0.26, "mean_states_per_eV_per_atom_in_ranges_from_the_fermi_level": {"−1.5 to 0 eV": 0.73, "−0.3 to 0 eV": 0.26, "0 to 0.3 eV": 0.41, "0 to 1.5 eV": 0.9}, "shares_at_the_fermi_level_percent": {"Sr 4d": 71, "In 5p": 7, "Si 3p": 3, "In 5s": 1, "the rest": 18}, "states_at_the_fermi_level_per_eV_per_atom_of_its_element": {"Sr 4d": 0.25, "In 5s": 0.013, "In 5p": 0.1, "Si 3p": 0.088}}, "structure": {"cell": {"a": 5.817, "b": 7.836, "c": 18.714}, "sites": [["Sr", "4g", 0, 0.2451, 0], ["Sr", "4i", 0, 0, 0.2051], ["Sr", "8l", 0, 0.2389, 0.371], ["In", "4j", 0.5, 0, 0.321], ["Si", "2b", 0, 0.5, 0.5]], "relaxed_in": "r²SCAN", "starting_structure": "a calculated one from the Alexandria database"}, "ground_state": {"method": "r²SCAN", "program": "our DFT code", "energy_above_hull_meV_per_atom": 94, "magnetic_order": "ferromagnetic", "kind_of_order_is_decided_in_this_method": false}, "notes_on_the_results": {"notes": ["Within 1.5 eV of the Fermi level the density of states, per eV and atom and averaged over about 0.1 eV, is highest (1.40) at −0.60 eV. It stays above half of that from −1.18 to −0.38 eV. Within 1.5 eV of the Fermi level it is lowest (0.22) at −0.10 eV.", "The remaining notes are on the crystal's structure and ground state.", "The magnetic order is undecided, since a rougher run with opposed spins, which are slight within the atomic spheres, ended near or below parallel spins and wasn't followed up. DFT often gives a metal weak moments that the real one lacks, so this one's may not be real."]}, "run_times": {"this_property": ["Our DFT code, r²SCAN single point with density of states, 4 runs (11 atoms, 7×7×7 k-mesh, 12×12×12 k-mesh for the density of states, spin-polarised): 4.4 to 5.1 min each on 16 vCPUs (Intel Xeon), summing to 19 min.", "Of these, the runs added for the analysis of the shells (methods run: r²SCAN) used 2.5 vCPU-hours.", "Of these, the runs added for the analysis of the Fermi level (methods run: r²SCAN) used 2.6 vCPU-hours.", "A calculation may also rest on runs that weren't added for it."]}}